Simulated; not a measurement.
{"formula": "Nb2Pt", "space_group": "P4_2/mnm", "property": "orbital make-up of the electronic states", "method": {"name": "r²SCAN, with Löwdin's projections of the states", "program": "our DFT code", "known_error": "In our tests on 61 crystals, our DFT code and VASP agreed within 0.05 eV on a centre and 1 point on a share nine times in ten, but another choice of orbitals often changes a share by 10 to 60% of itself, and typically moves a centre by 0.1 eV, or by 0.3 for an early metal's d and 0.7 for a metal's p."}, "notes": ["Our DFT code projects the states on free atoms' orbitals, made orthogonal by Löwdin's method, and our own script averages over energy, so counts and shares are approximate.", "A shell's centre is the mean energy of the middle 80% of its filled states, over all its element's atoms, and its marks are the means around their 10% and 90% points. Its count includes its share of the bonds, so a formally empty shell has one too.", "Energies are from the Fermi level, and states are counted down to −12 eV, or −17 for Nb 4d. A shell may have gaps between its marks, so its centre is a mean and needn't be a level. Weight in a distant band can pull a mark far out, and the centre too.", "Densities of states are of both spins, and are converged to about 5%, except beside narrow peaks and in dips. Those at the Fermi level are averaged over about 0.1 eV, so beside a steep edge they take in its tail.", "The rest of the states lies in shells that aren't named, such as most elements' outer s, or in no orbital, as between the atoms. Most metals' empty p shells aren't projected on, so their neighbours' counts and shares take in part of that weight.", "These states are calculated without spin–orbit coupling, which would split Pt 5d."], "structure": {"cell": {"a": 9.956, "c": 5.143}, "sites": [["Nb", "4f", 0.392, 0.392, 0], ["Nb", "8i", 0.1252, 0.4619, 0], ["Nb", "8j", 0.1781, 0.1781, 0.2534], ["Pt", "2a", 0, 0, 0], ["Pt", "8i", 0.0675, 0.7354, 0]], "relaxed_in": "r²SCAN", "starting_structure": "a calculated one from the Materials Project"}, "values": {"filled_shells": {"Nb 4d": {"electrons_per_atom": 4.2, "centre_eV": -2.29, "lower_mark_eV": -5.2, "upper_mark_eV": -0.5}, "Pt 5d": {"electrons_per_atom": 8.7, "centre_eV": -4.32, "lower_mark_eV": -5.8, "upper_mark_eV": -2.0}}, "states_at_the_fermi_level_per_eV_per_atom": 0.93, "mean_states_per_eV_per_atom_in_ranges_from_the_fermi_level": {"−1.5 to 0 eV": 0.92, "−0.3 to 0 eV": 0.87, "0 to 0.3 eV": 0.81, "0 to 1.5 eV": 0.82}, "shares_at_the_fermi_level_percent": {"Nb 4d": 72, "Pt 5d": 19, "the rest": 9}, "states_at_the_fermi_level_per_eV_per_atom_of_its_element": {"Nb 4d": 1.01, "Pt 5d": 0.54}}, "ground_state": {"method": "r²SCAN", "program": "our DFT code", "energy_above_hull_meV_per_atom": 4, "magnetic_order": "none"}, "notes_on_the_results": {"notes": ["Within 1.5 eV of the Fermi level the density of states, per eV and atom and averaged over about 0.1 eV, is highest (1.22) at the lower end of that range. Within 1.5 eV of the Fermi level it is lowest (0.65) at −0.60 eV."]}, "run_times": {"this_property": ["Our DFT code, r²SCAN single point with density of states (30 atoms, 112 k-points, 637-point k-mesh for the density of states): 90 s on 16 vCPUs (AMD EPYC)."]}}